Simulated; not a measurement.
{"formula": "CsMnIn2Br5", "space_group": "I4/mcm", "property": "magnetic ground state among collinear orders", "method": {"name": "r²SCAN+U+rVV10 (U = 1.7 eV on Mn)", "program": "dft", "known_error": "On oxides and halides with a U in our tests, it told rightly whether a magnet has a net moment or is an antiferromagnet in 158 of 184, missed measured ordered moments by 0.3 μB on average, and gave an order to 10 of 11 that really have none. Its competing phases and elements may have used any of our builds. Put on one zero, their energies agreed within 0.13 meV per atom in nine of ten, but about one magnetic run in fifty ended in another state."}, "notes": ["The moments are spins alone, and a site's is that within a sphere whose radius is about 0.4 of its atom's shortest bond.", "In our tests on five chlorides and bromides, the gap in r²SCAN with a U was up to 1.5 eV too narrow."], "caution": "Some of these results are doubtful; see the notes after them.", "values": {"magnetic_order": "antiferromagnetic", "kind_of_order_is_decided_in_this_method": true, "net_moment_μB_per_formula_unit": 0.0, "site_moments_μB": {"Mn": [4.4, -4.4]}, "list_of_orders": [{"order": "the ground state's order (spins opposed in all of the Mn–Mn pairs at 6.19 Å and all at 7.75 Å)", "energy_meV_per_magnetic_atom": -1.3}, {"order": "spins opposed in all of the Mn–Mn pairs at 6.19 Å and none at 7.75 Å", "energy_meV_per_magnetic_atom": -1.1}, {"order": "spins opposed in half of the Mn–Mn pairs at 6.19 Å and all at 7.75 Å", "energy_meV_per_magnetic_atom": -1.0}, {"order": "spins opposed in half of the Mn–Mn pairs at 6.19 Å and half at 7.75 Å", "energy_meV_per_magnetic_atom": -0.8}, {"order": "parallel spins", "energy_meV_per_magnetic_atom": 0}]}, "structure": {"cell": {"a": 8.752, "c": 15.498}, "sites": [["Cs", "4a", 0, 0, 0.25], ["Mn", "4b", 0, 0.5, 0.25], ["In", "8h", 0.1576, 0.6576, 0], ["Br", "4c", 0, 0, 0], ["Br", "16l", 0.1568, 0.6568, 0.3524]], "relaxed_in": "r²SCAN+U+rVV10 (U = 1.7 eV on Mn)", "starting_structure": "a calculated one from the Alexandria database"}, "ground_state": {"method": "r²SCAN+U+rVV10", "program": "dft", "energy_above_hull_meV_per_atom": 42}, "notes_on_the_results": {"notes": ["By their coarse meshes of k-points, the list's energies can be several meV off.", "Spins are opposed in all of the Mn–Mn pairs at 6.19 Å and in all at 7.75 Å. The spins form alternating (101) layers, 3.8 Å apart. With its spins parallel, the net moment is 5.00 μB per formula unit, which counts the spin outside the spheres too.", "This is the lowest state found from seven collinear starts. The list's distances and energies, per Mn, are from rougher runs with fewer k-points, on the structure relaxed from parallel spins. With the full k-points, and relaxed only where that promised a gain, this state lies 1.3 meV per Mn below parallel spins. Relaxing this order promised next to no gain, so its structure is the one to which the parallel start relaxed. The list leaves out further states, from −0.6 up."]}}